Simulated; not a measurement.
{"formula": "VAuAl", "space_group": "P4/nmm", "property": "surface energy and work function", "of": {"face": "(1 0 0)", "termination": "half a plane of VAuAl, with VAuAl at 1.60 Å beneath it as cut"}, "method": {"name": "r²SCAN on a slab", "program": "dft", "known_error": "In our r²SCAN tests on four faces of Fe and Ni, work functions were 0.25 to 1.0 eV too low, and Fe's mean surface energy matched measurement; other magnets' are untested."}, "notes": ["The slab was started in the crystal's magnetic order, and no other was tried at the face.", "The surface stress is rough: in our test on one face of a metal, it went from 0.8 to 1.9 N/m with the mesh and the thickness.", "The moments are sizes, for each element's outermost atoms, however deep those lie. Each is within a sphere whose radius is about 0.4 of its atom's shortest bond, so a change in that bond at the face changes the value by that alone.", "The cut leaves half of one plane on each side, and a face that ends in a whole plane can have very different values.", "The slab is bare and stoichiometric. A learned potential (PET-OMat) chose its cut and starting positions, from which r²SCAN relaxed it. A reconstruction may have been missed, and no other thickness was tried.", "The values leave out spin–orbit coupling."], "caution": "The crystal's structure or ground state is in some doubt; see the notes after the results.", "values": {"surface_energy_J_per_m2": 1.72, "work_function_eV": 4.0, "tensile_surface_stress_averaged_over_directions_N_per_m": 1.2, "outer_atoms_move_out_from_slab_middle_A": {"Al": -0.3, "V": -0.18, "Au": -0.46}, "moment_within_spheres_of_topmost_atoms_μB": {"V": 2.15}, "their_moment_within_spheres_in_the_crystal_μB": {"V": 1.12}}, "structure": {"origin_choice": 2, "cell": {"a": 3.202, "c": 8.977}, "sites": [["V", "2c", 0.25, 0.25, 0.0625], ["Au", "2c", 0.25, 0.25, 0.3878], ["Al", "2c", 0.25, 0.25, 0.7635]], "relaxed_in": "r²SCAN", "starting_structure": "a calculated one from the Alexandria database", "slab": {"atoms": 48, "thickness_A": 12.8, "surface_cell": {"a": 3.2, "b": 17.95, "gamma": 90.0}}}, "ground_state": {"method": "r²SCAN", "program": "dft", "energy_above_hull_meV_per_atom": 67, "magnetic_order": "antiferromagnetic"}, "notes_on_the_results": {"notes": ["The cut breaks 13.9 Au–Al (2.64 Å), 13.9 Au–Au (3.03 to 3.20 Å), 13.9 V–Al (2.75 Å) and 13.9 V–V (2.53 to 3.20 Å) bonds per nm², for the two new faces together.", "Another cut of this face gives 1.76 J/m².", "The remaining notes are on the crystal's structure and ground state.", "The crystal lies 67 meV per atom above another structure of this formula, one from our own calculations in space group P6_3/mmc.", "Only some starts reach its moments, and DFT often gives such a metal moments that the real one lacks, so this one's may not be real."]}, "run_times": {"this_property": ["The learned potential PET-OMat, first guess at the structure, which DFT may not use (6 atoms): 11 s on 4 vCPUs (AMD EPYC).", "The learned potential PET-OMat, screening and relaxations of candidate slabs, 3 runs (at most 96 atoms): from 27 s (1 face) to 1.9 min (14 faces) on 16 vCPUs (Intel Xeon), summing to 2.9 min.", "r²SCAN relaxation in a fixed cell, 5 runs (spin-polarised, cell with vacuum): from 19 s (12 atoms, 144 k-points, 4 steps) to 2.7 min (48 atoms, 36 k-points, 7 steps) on 16 vCPUs (AMD EPYC), summing to 6.7 min.", "r²SCAN single point, 9 runs (spin-polarised): from 16 s (12 atoms, 289 k-points, cell with vacuum) to 2.8 min (48 atoms, 68 k-points, cell with vacuum) on 16 vCPUs (AMD EPYC), summing to 9.4 min.", "Together these used 5.1 vCPU-hours.", "These runs were for 5 cuts of its faces together."]}}